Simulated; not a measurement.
{"formula": "YSb3O9", "space_group": "P2_1/m", "property": "Mössbauer parameters", "of": {"nucleus": "121Sb"}, "method": {"name": "r²SCAN", "program": "dft", "known_error": "In our tests its isomer shifts missed 16 measured ones by 0.5 mm/s on average, and its quadrupole couplings missed 83 measured ones of various elements, three of them Sb's, by 10% in the median."}, "notes": ["The parameters are for atoms at rest. Velocities are for the γ ray of 37.13 keV. The coupling is eQVzz, for the ground level's tabulated quadrupole moment Q of −543 mb (Stone, IAEA, INDC(NDS)-0833, 2021). A site's number counts its element's sites in the structure's order.", "The isomer shift is against InSb, from the density at the nucleus by a straight line that is fitted to the measured shifts of 16 sites. In our tests that line put InSb itself at +0.47 mm/s, and not at zero. How well it ranks similar crystals hasn't been tested.", "Spin–orbit coupling is left out, which can move the gradients at and beside Sb. In our tests it moved some heavy elements' by next to nothing, and Bi's in Bi₂Se₃ by over half.", "The remaining notes are on the crystal's structure and ground state.", "The gap in r²SCAN is typically 20 to 30% too narrow, by our tests."], "caution": "The crystal's structure or ground state is in some doubt; see the notes after the results.", "structure": {"cell": {"a": 5.32, "b": 7.409, "c": 8.081, "beta": 93.74}, "sites": [["Y", "2e", 0.0338, 0.25, 0.4347], ["Sb", "2a", 0, 0, 0], ["Sb", "4f", 0.4701, 0.0052, 0.6981], ["O", "2e", 0.1157, 0.25, 0.9844], ["O", "2e", 0.3375, 0.25, 0.6557], ["O", "2e", 0.4099, 0.25, 0.3097], ["O", "4f", 0.1444, 0.5615, 0.7797], ["O", "4f", 0.2632, 0.5408, 0.4719], ["O", "4f", 0.3227, 0.5661, 0.1135]], "relaxed_in": "r²SCAN", "starting_structure": "a guess, made by putting other elements into another crystal's structure, and relaxing or resizing it with learned potentials"}, "values": {"sites": {"Sb1": {"isomer_shift_mm_per_s": 8.7, "quadrupole_coupling_mm_per_s": -4.99, "Vzz_1e21_V_per_m2": 11.4, "asymmetry": 0.63, "Vzz_axis": "towards a neighbouring O"}, "Sb2": {"isomer_shift_mm_per_s": 8.22, "quadrupole_coupling_mm_per_s": 3.26, "Vzz_1e21_V_per_m2": -7.43, "asymmetry": 0.22, "Vzz_axis": "at 23° to its shortest bond (to O)"}}, "mean_isomer_shift_mm_per_s": 8.38}, "ground_state": {"method": "r²SCAN", "program": "dft", "energy_above_hull_meV_per_atom": 0, "magnetic_order": "none"}, "notes_on_the_results": {"notes": ["By Löwdin's projections, Sb1's valence shell holds 0.96 s and 1.72 p electrons, of which the p orbital along the axis of Vzz holds 0.57 electrons, and the two across it 0.57 each on average; Sb2's valence shell holds 0.97 s and 1.74 p electrons, of which the p orbital along the axis of Vzz holds 0.58 electrons, and the two across it 0.58 each on average. These counts move charge from anions to cations, so they compare only between sites with like neighbours, and to about 0.03 electron. In our tests an imbalance of under 0.2 electron followed the gradient poorly. In a few test crystals an s electron was worth about −19 mm/s of shift, and a p electron +1.", "The remaining notes are on the crystal's structure and ground state.", "Learned potentials relaxed some other structures of this formula and put them higher, and DFT didn't calculate them, so one may still be lower."]}, "run_times": {"this_property": ["r²SCAN single point with electric field gradients (26 atoms, 126 k-points): 13 s on 16 vCPUs (AMD EPYC).", "r²SCAN single point (26 atoms, 126 k-points): 18 s on 16 vCPUs (AMD EPYC).", "Together these used 8.3 vCPU-minutes."]}}